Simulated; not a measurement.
{"formula": "TlAg2RhF6", "space_group": "R-3", "property": "spin–orbit splittings at the band edges", "method": {"name": "r²SCAN with spin–orbit coupling", "program": "dft", "known_error": "In our tests on 11 semiconductors with no atom heavier than tellurium, r²SCAN's split-off energies were typically 5% under the measured ones (in Carrier and Wei, arXiv:cond-mat/0403409), while its gaps are usually too narrow, and its spin splittings have had only one test against measurement (Sakano et al., arXiv:1205.3005)."}, "notes": ["The bands, and so the gap, were made self-consistent with spin–orbit coupling, with no atom moved.", "The crystal has an inversion, which with time reversal keeps every level twofold, so no band's spins are split.", "Coordinates of k are in the reciprocal axes of the conventional cell.", "The remaining notes are on the crystal's structure and ground state.", "r²SCAN puts Cu's and Ag's filled d levels too high, so such a compound's gap is typically 1 to 2 eV too narrow, and can close."], "values": {"r²SCAN_gap_without_the_coupling_eV": 1.93, "r²SCAN_gap_with_the_coupling_eV": 1.87, "valence_top_at": "zone-boundary point k = (0, 0.5, 1)", "conduction_bottom_at": "zone-boundary point k = (0.5, 0, 0.5)", "valence_spin_splitting_meV": 0, "valence_spin_splitting_coefficient_α_eV_Å": 0, "conduction_spin_splitting_meV": 0, "conduction_spin_splitting_coefficient_α_eV_Å": 0}, "structure": {"cell": {"a": 6.314, "c": 13.582}, "sites": [["Tl", "3a", 0, 0, 0], ["Ag", "6c", 0, 0, 0.255], ["Rh", "3b", 0, 0, 0.5], ["F", "18f", 0.0089, 0.2648, 0.4185]], "relaxed_in": "r²SCAN", "starting_structure": "a calculated one from the Alexandria database"}, "ground_state": {"method": "r²SCAN", "program": "dft", "energy_above_hull_meV_per_atom": 30, "magnetic_order": "none"}, "notes_on_the_results": {"notes": ["Without the coupling, neither edge is a threefold level that lies clear of the other bands, so no split-off energy is given."]}, "run_times": {"this_property": ["r²SCAN+SOC single point with band energies (10 atoms, 4×4×4 k-mesh, with a search for the band edges over many further k-points): 9 s on 16 vCPUs (Intel Xeon)."]}}